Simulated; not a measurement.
{"formula": "FrBi2F7", "space_group": "Cmmm", "property": "electric field gradients and quadrupole couplings", "method": {"name": "r²SCAN", "program": "dft", "known_error": "In our tests on 74 crystals, 83 quadrupole couplings of various elements lay typically 10% from the measured ones, and within 25% four times in five, though small ones can be far off."}, "notes": ["The gradients are for atoms at rest. Vzz is the tensor's principal value of largest size. A coupling is the size of eQVzz/h, for the isotope's tabulated quadrupole moment Q (Stone, IAEA, INDC(NDS)-0833, 2021, and for Bi arXiv:2503.19488). A site's number counts its element's sites in the structure's order. The gradients are calculated with harder PAW data than usual, which can change the gradients at elements other than Bi by about a tenth.", "Spin–orbit coupling is left out, which can move the gradients at and beside Bi. In our tests it moved some heavy elements' by next to nothing, and Bi's in Bi₂Se₃ by over half.", "The remaining notes are on the crystal's structure and ground state.", "Nearly all the compounds of Fr from which the hull is built are copies of like elements' compounds, so a missing competing phase is likelier than usual.", "Without spin–orbit coupling, the gap in r²SCAN of a compound of Pb, Bi or Po can be far wider than the real one, as it is in PbTe and Bi₂Te₃.", "With spin–orbit coupling a gap in r²SCAN is usually too narrow, so it needn't be nearer the real one than the gap without."], "caution": "Some of these results are doubtful; see the notes after them.", "values": {"sites": {"Fr": {"Vzz_1e21_V_per_m2": 18.4, "asymmetry": 0.94}, "Bi": {"Vzz_1e21_V_per_m2": 8.87, "asymmetry": 0.37, "Vzz_axis": "along c (towards a neighbouring F)", "isotope": "209Bi", "quadrupole_coupling_size_MHz": 90.5, "highest_NQR_line_MHz": 14.9}, "F1": {"Vzz_1e21_V_per_m2": 8.74, "asymmetry": 0.41}, "F2": {"Vzz_1e21_V_per_m2": 9.04, "asymmetry": 0.06}, "F3": {"Vzz_1e21_V_per_m2": 4.71, "asymmetry": 0.19}}}, "structure": {"cell": {"a": 7.283, "b": 11.992, "c": 4.559}, "sites": [["Fr", "2a", 0, 0, 0], ["Bi", "4j", 0, 0.3075, 0.5], ["F", "2c", 0.5, 0, 0.5], ["F", "4i", 0, 0.292, 0], ["F", "8q", 0.1868, 0.1487, 0.5]], "relaxed_in": "r²SCAN", "starting_structure": "a guess, made by putting other elements into another crystal's structure, with its cell estimated from like compounds, by learned potentials and a fit to DFT's volumes"}, "ground_state": {"method": "r²SCAN", "program": "dft", "energy_above_hull_meV_per_atom": 12, "magnetic_order": "none"}, "notes_on_the_results": {"notes": ["By Löwdin's projections, Bi's p orbital along the axis of Vzz holds 0.40 electrons, and the two across it 0.42 each on average. These counts move charge from anions to cations, so they compare only between sites with like neighbours, and to about 0.03 electron. In our tests an imbalance of under 0.2 electron followed the gradient poorly.", "Where the asymmetry is near 1, Vzz's sign and axis say little.", "The remaining notes are on the crystal's structure and ground state.", "The crystal lies 12 meV per atom above another structure of this formula, one built by analogy with a form of CsSb₂F₇, in space group C2/c."]}, "run_times": {"this_property": ["r²SCAN single point with electric field gradients (10 atoms, 192 k-points, 800 eV cutoff): 59 s on 4 vCPUs (Intel Xeon).", "r²SCAN single point (10 atoms, 192 k-points): 34 s on 4 vCPUs (Intel Xeon).", "Together these used 6.2 vCPU-minutes."]}}